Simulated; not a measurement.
{"formula": "C14H18N4O2", "space_group": "P-1", "property": "refractive index and optical absorption", "method": {"name": "r²SCAN+rVV10 by independent particles, moved to HSE06's gap, without excitons, local fields, phonons or spin–orbit coupling", "program": "dft", "known_error": "In our tests on three crystals of molecules or rare-gas atoms the refractive index was 6 to 9% too high, partly because their relaxed cells are denser than the measured ones."}, "notes": ["Local fields, which are strong in a molecule or a molecular ion, would lower the index most along its bonds, and can halve the birefringence, though they hardly changed a carbonate's.", "The onsets rest on HSE06's gap, which is too narrow in such crystals, and leave out excitons, which lower a real edge and so take back much of that error, or reverse it. In our two tests, that gap lay 0.3 and 0.4 eV above the measured edge of absorption.", "Coordinates of k are in the reciprocal axes of the conventional cell."], "caution": "The crystal's structure or ground state is in some doubt; see the notes after the results.", "values": {"refractive_index_at_long_wavelengths": 1.75, "electronic_permittivity": 3.07, "refractive_index_at_589_nm": 1.81, "refractive_index_at_589_nm_by_polarisation": {"nearly perpendicular to the ab plane": 1.56, "at 9° from a": 1.83, "at 13° from b": 2.01}, "birefringence_at_long_wavelengths": 0.364, "birefringence_at_589_nm": 0.449, "abbe_number": 15, "onset_of_direct_absorption_at_1_per_μm_eV": 2.86, "onset_above_band_gap_eV": 0.1, "onset_of_direct_absorption_at_10_per_μm_eV": 3.77, "direct_absorption_at_589_nm_per_μm": 0, "efficiency_of_an_ideal_solar_cell_0.5_μm_thick_by_direct_absorption_percent": 2.7}, "structure": {"cell": {"a": 6.123, "b": 9.952, "c": 11.974, "alpha": 107.28, "beta": 102.05, "gamma": 100.8}, "sites": [["C", "2i", 0.0585, 0.4347, 0.3269], ["C", "2i", 0.0221, 0.1055, 0.8642], ["C", "2i", 0.0275, 0.7019, 0.669], ["C", "2i", 0.0744, 0.4661, 0.65], ["C", "2i", 0.1433, 0.7216, 0.2044], ["C", "2i", 0.1592, 0.7659, 0.3395], ["C", "2i", 0.1541, 0.3598, 0.9876], ["C", "2i", 0.2271, 0.2805, 0.617], ["C", "2i", 0.2411, 0.7358, 0.6439], ["C", "2i", 0.2449, 0.0774, 0.9248], ["C", "2i", 0.2915, 0.5021, 0.6269], ["C", "2i", 0.3553, 0.1883, 0.0537], ["C", "2i", 0.3842, 0.3425, 0.0505], ["C", "2i", 0.3778, 0.6393, 0.6232], ["H", "2i", 0.0498, 0.9699, 0.2297], ["H", "2i", 0.0683, 0.2166, 0.3166], ["H", "2i", 0.0305, 0.3471, 0.0422], ["H", "2i", 0.1093, 0.9143, 0.0871], ["H", "2i", 0.1349, 0.6055, 0.1698], ["H", "2i", 0.1584, 0.8797, 0.3777], ["H", "2i", 0.2254, 0.4656, 0.3111], ["H", "2i", 0.1758, 0.469, 0.9824], ["H", "2i", 0.2071, 0.9658, 0.9256], ["H", "2i", 0.2397, 0.1708, 0.6074], ["H", "2i", 0.3046, 0.7814, 0.194], ["H", "2i", 0.2437, 0.1715, 0.1119], ["H", "2i", 0.3185, 0.7509, 0.3891], ["H", "2i", 0.3662, 0.0853, 0.8699], ["H", "2i", 0.4528, 0.4246, 0.1422], ["H", "2i", 0.4643, 0.3314, 0.4012], ["H", "2i", 0.5076, 0.363, -0.0009], ["H", "2i", 0.522, 0.1731, 0.0943], ["O", "2i", 0.1809, 0.9507, 0.6255], ["O", "2i", 0.4759, 0.0813, 0.3643], ["N", "2i", 0.0369, 0.3228, 0.641], ["N", "2i", 0.0624, 0.2546, 0.864], ["N", "2i", 0.3211, 0.8775, 0.635], ["N", "2i", 0.3829, 0.3832, 0.6071]], "relaxed_in": "r²SCAN+rVV10", "starting_structure": "a measured one from the Crystallography Open Database"}, "ground_state": {"method": "r²SCAN+rVV10", "program": "dft", "energy_above_hull_meV_per_atom": 245, "magnetic_order": "none"}, "notes_on_the_results": {"notes": ["Every transition is moved up by 1.03 eV, which makes the least direct gap 2.81 eV, as in HSE06. The band gap in HSE06 is 2.76 eV, and without phonons nothing is absorbed between the two.", "The transition across r²SCAN+rVV10's least direct gap, at a point near k = (0.43, 0.14, −0.62), is forbidden or nearly so: its Kane energy 2|p|²/m is under 0.01 eV. The first transition at that point whose mean Kane energy is 1 eV or more lies 1.23 eV higher.", "Some polarisation reaches 1 per μm at 2.83 eV, and each has done so by 3.73 eV. But they don't all reach it at once until 5.27 eV.", "Up to 10 eV, the mean ε₂, smoothed by 0.1 eV, has 5 peaks, of which the lowest in energy and the most prominent are 4.5 at 4.1 eV, 5.2 at 5.7 eV, 2.0 at 6.9 eV and 1.2 at 8.8 eV.", "Sunlight (AM1.5G) offers 3.4 mA/cm² above the band gap of 2.76 eV, of which a film 500 nm thick on a mirror, with no reflection at its front, absorbs 1.2. With only the radiative loss of a perfect absorber with that gap, a film's efficiency would be 2.7%.", "The remaining notes are on the crystal's structure and ground state.", "Its volume ends 8% smaller than in the measured structure from which it began. The calculation leaves out thermal and zero-point expansion.", "In our tests on crystals of molecules, so narrow a gap in r²SCAN+rVV10 was typically 25 to 40% narrower than HSE06's, which may itself be too narrow."]}, "run_times": {"this_property": ["HSE06 single point with band energies (76 atoms, 16 k-points, bands at 6 k-points): 24 s on 32 vCPUs (AMD EPYC).", "r²SCAN+rVV10 single point with independent-particle optics (76 atoms, 36 k-points, 18-point k-mesh for the optics, 275 bands, k·p interpolation between the k-points): 49 s on 16 vCPUs (AMD EPYC).", "r²SCAN+rVV10 single point with independent-particle optics (76 atoms, 36 k-points, 1 k-point for the optics, 96 empty bands): 61 s on 16 vCPUs (Intel Xeon).", "Together these used 42 vCPU-minutes."]}}